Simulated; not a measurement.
{"formula": "AgIn(SO4)2", "space_group": "C2/m", "property": "Bader charges", "method": {"name": "r²SCAN, with Bader's analysis of the density", "program": "our DFT code", "known_error": "In our tests on over 100 crystals, our DFT code's and VASP's mean charges of an element differed by 0.01 e in the median, and by about 0.3 e at most, in perchlorates, where our DFT code's match a calculation with all the electrons."}, "notes": ["A Bader charge is not an oxidation state: in a salt it's usually smaller, and in an alloy it also counts how the atoms share the space.", "Our own script averages the atoms' charges, and gives any maximum of the density on a bond between two like atoms of a non-metal or metalloid to those atoms.", "The remaining notes are on the crystal's structure and ground state.", "r²SCAN puts Cu's and Ag's filled d levels too high, so such a compound's gap is typically 0.8 to 1.5 eV too narrow, and can close."], "values": {"mean_charges_e": {"Ag": 0.81, "In": 2.16, "S": 4.09, "O": -1.39}, "mean_basin_volumes_Å3": {"Ag": 20.0, "In": 11.2, "S": 3.6, "O": 15.1}}, "structure": {"cell": {"a": 8.226, "b": 5.336, "c": 7.407, "beta": 89.82}, "sites": [["Ag", "2a", 0, 0, 0], ["In", "2c", 0, 0, 0.5], ["S", "4i", 0.359, 0, 0.2761], ["O", "4i", 0.2519, 0, 0.4375], ["O", "4i", 0.2747, 0, 0.1057], ["O", "8j", 0.0336, 0.2733, 0.711]], "relaxed_in": "r²SCAN", "starting_structure": "a calculated one, made by putting other elements into a structure from the Materials Project or the Crystallography Open Database and relaxing it with the learned potential PET-OMat"}, "ground_state": {"method": "r²SCAN", "program": "our DFT code", "energy_above_hull_meV_per_atom": 4, "magnetic_order": "none"}, "run_times": {"this_property": ["Our DFT code, r²SCAN single point with Bader charges (12 atoms, 240 k-points): 36 s on 4 vCPUs (AMD EPYC)."]}}